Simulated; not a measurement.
{"formula": "CuIn4AlSe8", "space_group": "P-42m", "property": "spin–orbit splittings at the band edges", "method": {"name": "r²SCAN with spin–orbit coupling", "program": "dft", "known_error": "In our tests on 11 semiconductors with no atom heavier than tellurium, r²SCAN's split-off energies were typically 5% under the measured ones (in Carrier and Wei, arXiv:cond-mat/0403409), while its gaps are usually too narrow, and its spin splittings have had only one test against measurement (Sakano et al., arXiv:1205.3005)."}, "notes": ["The bands, and so the gap, were made self-consistent with spin–orbit coupling, with no atom moved.", "The remaining notes are on the crystal's structure and ground state.", "r²SCAN+rVV10 puts Cu's and Ag's filled d levels too high, so such a compound's gap is typically 0.6 to 1.1 eV too narrow, and can close."], "caution": "Some of these results are doubtful; see the notes after them.", "values": {"r²SCAN_gap_without_the_coupling_eV": 0.67, "r²SCAN_gap_with_the_coupling_eV": 0.65, "valence_top_at": "Γ", "conduction_bottom_at": "Γ", "valence_spin_splitting_meV": 0, "valence_spin_splitting_coefficient_α_eV_Å": "under 0.05", "conduction_spin_splitting_meV": 0, "conduction_spin_splitting_coefficient_α_eV_Å": 0.1}, "structure": {"cell": {"a": 5.789, "c": 11.211}, "sites": [["Cu", "1a", 0, 0, 0], ["In", "4m", 0, 0.5, 0.2447], ["Al", "1b", 0.5, 0.5, 0.5], ["Se", "4n", 0.2436, 0.2436, 0.3952], ["Se", "4n", 0.2562, 0.2562, 0.8927]], "relaxed_in": "r²SCAN+rVV10", "starting_structure": "a calculated one, made by putting other elements into a structure from the Materials Project or the Crystallography Open Database and relaxing it with the learned potential PET-OMat"}, "ground_state": {"method": "r²SCAN+rVV10", "program": "dft", "energy_above_hull_meV_per_atom": 8, "magnetic_order": "none"}, "notes_on_the_results": {"notes": ["r²SCAN's gap with the coupling, 0.65 eV, is well under HSE06's with spin–orbit coupling, 1.29, which can make the spin splittings many times too large.", "Without the coupling, neither edge is a threefold level that lies clear of the other bands, so no split-off energy is given.", "Spins at the valence edge: the band's two branches lie within 1 meV of each other. Near Γ they have no splitting that is linear in k, or one with a coefficient under 0.05 eV Å. The fit gives about 0.041, which is too small to be resolved here.", "Spins at the conduction edge: the band's two branches lie within 1 meV of each other. Near Γ they part by 2αk, with a linear coefficient α of 0.10 eV Å across [0 0 1] and next to nothing along it. The spins turn the opposite way to k as k goes round the point, in Dresselhaus's pattern. Their component along any one axis makes up at most 50% of their squared length, with each direction of k weighted by its splitting squared. Rashba's pattern makes up 0% of the spins' squared length, with the same weights."]}, "run_times": {"this_property": ["r²SCAN single point, 2 runs (14 atoms): 16 s (32 k-points) and 30 s (100 k-points) on 4 vCPUs (AMD EPYC).", "r²SCAN single point with band energies (14 atoms, 64 k-points, bands at 59 k-points): 22 s on 16 vCPUs (AMD EPYC).", "r²SCAN single point with band energies (14 atoms, 64 k-points, bands at 20 k-points): 32 s on 4 vCPUs (AMD EPYC).", "r²SCAN+SOC single point with band energies (14 atoms, 75 k-points, with a search for the band edges over many further k-points): 95 s on 16 vCPUs (AMD EPYC).", "Together these used 36 vCPU-minutes."]}}